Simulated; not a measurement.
{"formula": "SrIrPdGe2", "space_group": "P4/nmm", "property": "electric field gradients and quadrupole couplings", "method": {"name": "r²SCAN", "program": "our DFT code", "known_error": "These runs use's own PAW data, which differ from the ground state's."}, "notes": ["The gradients are for atoms at rest. Vzz is the tensor's principal value of largest size. A coupling is the size of eQVzz/h, for the isotope's tabulated quadrupole moment Q (Stone, IAEA, INDC(NDS)-0833, 2021). A site's number counts its element's sites in the structure's order.", "Spin–orbit coupling is left out, which can move the gradients at and beside Ir. In our tests it moved some heavy elements' by next to nothing, and Bi's in Bi₂Se₃ by over half."], "caution": "Some of these results are doubtful; see the notes after them.", "values": {"sites": {"Sr": {"Vzz_1e21_V_per_m2": 2.1, "asymmetry": 0.0, "isotope": "87Sr", "quadrupole_coupling_size_MHz": 15.5, "highest_NQR_line_MHz": 2.58}, "Ir": {"Vzz_1e21_V_per_m2": -3.47, "asymmetry": 0.0, "Vzz_axis": "along c (towards a neighbouring Ge)", "isotope": "191Ir", "quadrupole_coupling_size_MHz": 68.4, "highest_NQR_line_MHz": 34.2}, "Pd": {"Vzz_1e21_V_per_m2": 8.13, "asymmetry": 0.0, "isotope": "105Pd", "quadrupole_coupling_size_MHz": 130, "highest_NQR_line_MHz": 38.9}, "Ge1": {"Vzz_1e21_V_per_m2": -4.11, "asymmetry": 0.0, "isotope": "73Ge", "quadrupole_coupling_size_MHz": 19.5, "highest_NQR_line_MHz": 3.25}, "Ge2": {"Vzz_1e21_V_per_m2": -5.03, "asymmetry": 0.0, "isotope": "73Ge", "quadrupole_coupling_size_MHz": 23.8, "highest_NQR_line_MHz": 3.97}}}, "structure": {"origin_choice": 2, "cell": {"a": 4.442, "c": 9.8}, "sites": [["Sr", "2c", 0.25, 0.25, 0.2519], ["Ir", "2c", 0.25, 0.25, 0.623], ["Pd", "2a", 0.75, 0.25, 0], ["Ge", "2b", 0.75, 0.25, 0.5], ["Ge", "2c", 0.25, 0.25, 0.8723]], "relaxed_in": "r²SCAN", "starting_structure": "a calculated one from the Open Quantum Materials Database"}, "ground_state": {"method": "r²SCAN", "program": "our DFT code", "energy_above_hull_meV_per_atom": 38, "magnetic_order": "none"}, "notes_on_the_results": {"notes": ["By Löwdin's projections in our DFT code, Ir's d orbitals hold 8.11 electrons, and dxy + dx²−y² − (dxz + dyz)/2 − dz² is −0.02, with z along the axis of Vzz. These counts move charge from anions to cations, so they compare only between sites with like neighbours, and to about 0.03 electron. A positive imbalance makes Vzz more positive, but uneven p orbitals, which aren't counted, often outweigh it.", "The gradient at Pd is what is left of large parts that cancel. In our repeats of gradients over 0.3 × 10²¹ V/m² that passed our other checks, our DFT code's and VASP's sizes differed by over a quarter at 3 of 36 sites of Pd.", "The gradient at Ir is less sure than the known error says.", "At Sr, Pd, Ge1 and Ge2, a coarser mesh of k-points may change the gradient by up to a quarter, or by 0.04 × 10²¹ V/m² where it is small."]}, "run_times": {"this_property": ["Our DFT code, r²SCAN single point with electric field gradients (10 atoms, 2,028 k-points): 2.9 min on 4 vCPUs (Intel Xeon).", "Our DFT code, r²SCAN single point with electric field gradients on a coarser k-mesh as a check (10 atoms, 968 k-points): 71 s on 4 vCPUs (Intel Xeon).", "Our DFT code, r²SCAN single point (10 atoms, 486 k-points): 33 s on 4 vCPUs (AMD EPYC).", "Together these used 18 vCPU-minutes."]}}